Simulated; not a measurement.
{"formula": "LaCuAu4Ga2", "space_group": "R-3m", "property": "electric field gradients and quadrupole couplings", "method": {"name": "r²SCAN", "program": "dft", "known_error": "These runs use's own PAW data, which differ from the ground state's."}, "notes": ["The gradients are for atoms at rest. Vzz is the tensor's principal value of largest size. A coupling is the size of eQVzz/h, for the isotope's tabulated quadrupole moment Q (Stone, IAEA, INDC(NDS)-0833, 2021). A site's number counts its element's sites in the structure's order.", "Spin–orbit coupling is left out, which can move the gradients at and beside Au. In our tests it moved some heavy elements' by next to nothing, and Bi's in Bi₂Se₃ by over half."], "caution": "Some of these results are doubtful; see the notes after them.", "values": {"sites": {"La": {"Vzz_1e21_V_per_m2": 0.51, "asymmetry": 0.0, "isotope": "139La", "quadrupole_coupling_size_MHz": 2.54, "highest_NQR_line_MHz": 0.544}, "Cu": {"Vzz_1e21_V_per_m2": 1.46, "asymmetry": 0.0, "isotope": "63Cu", "quadrupole_coupling_size_MHz": 7.75, "highest_NQR_line_MHz": 3.88}, "Au1": {"Vzz_1e21_V_per_m2": 5.06, "asymmetry": 0.0, "Vzz_axis": "along c (towards a neighbouring Ga)", "isotope": "197Au", "quadrupole_coupling_size_MHz": 66.9, "highest_NQR_line_MHz": 33.5}, "Au2": {"Vzz_1e21_V_per_m2": 2.62, "asymmetry": 0.0, "Vzz_axis": "along c (towards a neighbouring Cu)", "isotope": "197Au", "quadrupole_coupling_size_MHz": 34.6, "highest_NQR_line_MHz": 17.3}, "Ga": {"Vzz_1e21_V_per_m2": 2.75, "asymmetry": 0.0, "isotope": "69Ga", "quadrupole_coupling_size_MHz": 11.4, "highest_NQR_line_MHz": 5.68}}}, "structure": {"cell": {"a": 4.425, "c": 26.998}, "sites": [["La", "3a", 0, 0, 0], ["Cu", "3b", 0, 0, 0.5], ["Au", "6c", 0, 0, 0.137], ["Au", "6c", 0, 0, 0.4016], ["Ga", "6c", 0, 0, 0.2404]], "relaxed_in": "r²SCAN", "starting_structure": "a calculated one from the Alexandria database"}, "ground_state": {"method": "r²SCAN", "program": "dft", "energy_above_hull_meV_per_atom": 70, "magnetic_order": "none"}, "notes_on_the_results": {"notes": ["By Löwdin's projections in the DFT code, Au1's d orbitals hold 9.68 electrons, and dxy + dx²−y² − (dxz + dyz)/2 − dz² is +0.01, with z along the axis of Vzz; Au2's d orbitals hold 9.59 electrons, and dxy + dx²−y² − (dxz + dyz)/2 − dz² is −0.04, with z along the axis of Vzz. These counts move charge from anions to cations, so they compare only between sites with like neighbours, and to about 0.03 electron. A positive imbalance makes Vzz more positive, but uneven p orbitals, which aren't counted, often outweigh it.", "The gradient at Au1 and Au2 is less sure than the known error says. Those of linear gold(I) were 11 to 38% too small, and those of square-planar gold(III) up to 1.9 mm/s off, most of all where the measured one is near zero.", "At La, Cu and Ga, a coarser mesh of k-points may change the gradient by up to a quarter, or by 0.04 × 10²¹ V/m² where it is small."]}, "run_times": {"this_property": ["r²SCAN single point with electric field gradients (8 atoms, 2,700 k-points): 1.7 min on 4 vCPUs (Intel Xeon).", "r²SCAN single point with electric field gradients on a coarser k-mesh as a check (8 atoms, 1,350 k-points): 37 s on 4 vCPUs (Intel Xeon).", "r²SCAN single point (8 atoms, 722 k-points): 42 s on 4 vCPUs (Intel Xeon).", "Together these used 12 vCPU-minutes."]}}